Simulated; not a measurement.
{"formula": "Ca4Ni3C5", "space_group": "C2/m", "property": "relaxed structure and formation energy", "method": {"name": "r²SCAN", "program": "dft", "known_error": "On alloys and other crystals with few anions or none in our tests, it missed measured formation enthalpies by 0.05 eV per atom and volumes by 1.5% on average. Its competing phases and elements may have used one too. Put on one zero, their energies agreed within 0.13 meV per atom in nine of ten, but about one magnetic run in fifty ended in another state."}, "notes": ["A learned potential took the relaxation's first steps, and DFT finished it. No distortion of lower symmetry was looked for, except any that an order of spins or orbitals brings, so the crystal may be unstable against one.", "The hull is built from a list of measured and predicted phases of these elements, in the same method. Most of those were relaxed by a learned potential and then loosely by DFT, which in a few left the potential's cell as it was.", "In our tests the cohesive energies of 22 transition metals missed by 0.4 eV per atom on average, and a compound carries its elements' errors in proportion.", "The states at the Fermi level are averaged over about 0.1 eV.", "A label such as Ca1 counts that element's sites, in the structure's order.", "The formation energy is relative to fcc Ca, ferromagnetic fcc Ni and graphite.", "Our list of phases has no other structure of this formula, so none was compared."], "values": {"formation_energy_eV_per_atom": -0.264, "energy_above_hull_meV_per_atom": 0, "cohesive_energy_eV_per_atom": 5.29, "band_gap_eV": 0.0, "states_at_fermi_level_per_eV_per_atom": 0.2, "unenhanced_sommerfeld_coefficient_mJ_per_K2_per_mol_of_atoms": 0.48, "density_g_per_cm3": 3.54, "volume_Å3_per_atom": 15.51, "magnetic_order": "none", "dimensions_of_bonding": 3, "is_polar": false, "nearest_neighbours_Å": {"C–C": 1.29, "Ni–C": 1.79, "Ca–C": 2.55}, "neighbours": {"Ca1": "5 C (1 at 2.55, 2 at 2.68 and 2 at 2.78 Å) [2 more C at 3.40 Å]", "Ca2": "5 C (3 at 2.56 and 2 at 2.76 Å)", "Ni1": "2 C at 1.87 Å (180° apart) and 4 Ni at 2.61 Å", "Ni2": "2 C at 1.79 and 1.81 Å (173° apart) and 2 Ni at 2.61 Å", "C1": "4 Ni (2 at 1.81 and 2 at 1.87 Å) and 2 Ca at 2.56 Å", "C2": "1 C at 1.29 Å and 5 Ca (1 at 2.55, 2 at 2.68 and 2 at 2.76 Å)", "C3": "1 C at 1.29 Å, 1 Ni at 1.79 Å (C–C–Ni 166°) and 4 Ca (2 at 2.56 and 2 at 2.78 Å)"}, "shortest_distances_of_other_pairs_Å": {"Ca–Ni": 2.91, "Ca–Ca": 3.49}, "lowest_mixture_of_other_formulas": [{"formula": "CaNiC2", "space_group": "Cc", "share_of_atoms": 0.667, "formation_energy_eV_per_atom": -0.273, "structure_is_from": "our own calculations"}, {"formula": "Ca4Ni3", "space_group": "C2/m", "share_of_atoms": 0.194, "formation_energy_eV_per_atom": -0.106, "structure_is_from": "our own calculations"}, {"formula": "Ca2C3", "space_group": "C2/m", "share_of_atoms": 0.139, "formation_energy_eV_per_atom": -0.28, "structure_is_from": "our own calculations"}], "energy_above_that_mixture_meV_per_atom": -23}, "structure": {"cell": {"a": 11.049, "b": 3.744, "c": 9.743, "beta": 112.56}, "sites": [["Ca", "4i", 0.1001, 0, 0.3983], ["Ca", "4i", 0.2555, 0, 0.8368], ["Ni", "2a", 0, 0, 0], ["Ni", "4i", 0.4589, 0, 0.163], ["C", "2b", 0, 0.5, 0], ["C", "4i", 0.3277, 0, 0.3888], ["C", "4i", 0.3983, 0, 0.3095]], "relaxed_in": "r²SCAN", "before_relaxation": {"source": "a calculated one from the Materials Project", "space_group": "C2/m", "cell": {"a": 11.077, "b": 3.749, "c": 9.743, "beta": 112.58}, "sites": [["Ca", "4i", 0.1, 0, 0.3983], ["Ca", "4i", 0.2557, 0, 0.8368], ["Ni", "2a", 0, 0, 0], ["Ni", "4i", 0.4588, 0, 0.1632], ["C", "2b", 0, 0.5, 0], ["C", "4i", 0.3275, 0, 0.389], ["C", "4i", 0.3982, 0, 0.3099]]}}, "notes_on_the_results": {"notes": ["Through its 5 C, Ca1 shares edges with 6 Ca, and corners with 6 Ca (Ca–C–Ca 90 to 178°). Through its 5 C, Ca2 shares edges with 4 Ca, and corners with 7 Ca (Ca–C–Ca 90 to 180°). That count leaves out Ni.", "The relaxed crystal is itself among the listed phases, one from the Materials Project, and the Materials Project or the COD lists a sample in its space group.", "No lower state came from starting with parallel or opposed spins.", "It has no gap, as the valence and conduction bands overlap, by at least 0.51 eV."]}, "run_times": {"relaxation_and_ground_state": ["r²SCAN single point, 4 runs (12 atoms): from 9 s (48 k-points, spin-polarised) to 13 s (200 k-points, light settings) on 4 vCPUs, summing to 48 s.", "r²SCAN single point, 7 runs: from 7 s (12 atoms, 180 k-points, spin-polarised, light settings) to 25 s (24 atoms, 90 k-points, spin-polarised, light settings) on 16 vCPUs (AMD EPYC), summing to 1.7 min.", "r²SCAN relaxation (12 atoms, 200 k-points, 6 steps): 12 s on 16 vCPUs (AMD EPYC).", "r²SCAN single point with band energies, 4 runs (12 atoms, 288 k-points): from 12 s (bands at 49 k-points) to 28 s (bands at 1,192 k-points) on 16 vCPUs, summing to 74 s.", "Together these used 53 vCPU-minutes."]}}